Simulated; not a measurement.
{"material": "YRh on 6H-SiC(000-1)", "family": "contacts to silicon carbide", "design": {"semiconductor": "6H-SiC", "face": "(000-1)", "contact": "YRh"}, "name": "YRh on 6H-SiC(000-1)", "semiconductor": "6H-SiC", "semiconductor_face": "(000-1)", "contact": "YRh", "contact_structure": "relaxed from COD 2310893", "contact_space_group": "Pm-3m", "spin": "none, so any magnetic order is left out", "terminating_element": null, "segregated_element": null, "method": "Periodic cells of alternating semiconductor and contact, each with two interfaces and its own orientation of the contact, which takes the strain. The learned potential PET-MAD chose each cell's endings and arrangement. Our DFT code then relaxed all but the semiconductor's middle in r²SCAN (PAW, 480 eV). A barrier joins r²SCAN's Fermi level to the bulk's HSE06 band edges through the electrostatic potential in that middle, with spin–orbit coupling in the valence edge. It is the named face's, and the interface energy is the mean of that face's and the opposite one's. The interface energy is against the bulk semiconductor and the strained contact, whose strain energy is the learned potential's, at the chemical potentials given, which are in the middle of any range that is left free, and against the pure element for any added atoms. That with no reservoir has each cell at the potentials that favour it least, of those that the two crystals allow. A relaxation has settled once its forces are under 0.12 eV/Å and the next step promises under 0.03 eV, or once they are under 0.35 eV/Å and two steps have gained under 0.03 eV.", "check_against_measurements": {"summary": "This method failed its comparison with measurements on such contacts. Against 8 published barriers of cleanly laid or reacted contacts on bare 6H-SiC, it was 0.39 eV off (root mean square), and 0.18 eV too high on average. Seven more, on oxygen-covered 3C-SiC, were 0.71 eV too low. Over all 15, the difference between two contacts was 0.51 eV off, which is worse than the 0.41 eV of predicting none, and had the right sign in only 12 of 23 pairs that differ by 0.2 eV or more. Most compounds, and interface energies, are unchecked. The calculated gaps are 0.11 to 0.14 eV under the measured ones in Hara's thesis (Kyoto University). So these values are this method's, and aren't known to be a real contact's.", "properties": {}}, "notes": ["with one cell, the barrier is that of the arrangement found, and another search could give a different one", "on this polar face the barrier is rough, as the potential's slope in the semiconductor's middle is followed in a straight line to the face", "every interface is clean and at 0 K; the search lets the outer 3 to 4 Å of each crystal mix, which for a reactive metal can take up most or all of the contact, as that may be only 11 Å thick", "the search is short and can miss the lowest arrangement, and the barriers have no image lowering or band bending", "the k-mesh is shifted to leave out the zone's centre, so states at a band's very edge aren't sampled; a negative barrier means that the Fermi level lies in the band, and its size is rough", "VASP supplied the band edges' small steps from the k-mesh to the true extrema, and the spin–orbit shift", "the search could add or remove outer atoms, so the element that meets the contact needn't be the one that usually ends this face"], "electron_barrier_eV": 1.36, "hole_barrier_eV": 1.55, "hse06_band_gap_eV": 2.91, "interface_energy_J_per_m2": 0.97, "interface_energy_with_no_reservoir_J_per_m2": 1.67, "values_are": "means over the cells", "cells_without_a_result": 0, "barrier_standard_error_eV": 0.27, "barrier_standard_error_is": "from the 0.27 eV by which such a contact's cells usually scatter", "chemical_potentials_against_the_elements_eV": {"Si": -0.36, "C": -0.36, "Y": -0.89, "Rh": -0.89}, "cells": [{"contact_face": "(111)", "contact_strains_percent": [-2.7, -2.7], "area_angstrom2": 57.4, "formula": "C56Rh18Si65Y16", "electron_barrier_eV": 1.36, "hole_barrier_eV": 1.55, "interface_energy_J_per_m2": 0.97, "rough_electron_barrier_at_the_opposite_face_eV": 1.3, "k_mesh": [4, 4, 1], "largest_force_eV_per_angstrom": 0.06, "relaxation_settled": true, "thickest_mixed_layer_angstrom": 1.1, "contact_atoms": 34, "contact_atoms_over_3.6_angstrom_from_the_semiconductors": 18, "structure_from_the_learned_potential": {"lattice_angstrom": [[6.153, 5.329, 0.0], [-7.692, 2.664, 0.0], [3.085, 1.775, 34.4]], "species": ["Y", "Y", "Y", "Rh", "Rh", "Rh", "Y", "Y", "Y", "Rh", "Rh", "Rh", "Si", "Si", "Si", "Si", "Si", "Si", "Si", "Si", "Si", "C", "C", "C", "C", "C", "C", "C", "Si", "Si", "Si", "Si", "Si", "Si", "Si", "C", "C", "C", "C", "C", "C", "C", "Si", "Si", "Si", "Si", "Si", "Si", "Si", "C", "C", "C", "C", "C", "C", "C", "Si", "Si", "Si", "Si", "Si", "Si", "Si", "C", "C", "C", "C", "C", "C", "C", "Si", "Si", "Si", "Si", "Si", "Si", "Si", "C", "C", "C", "C", "C", "C", "C", "Si", "Si", "Si", "Si", "Si", "Si", "Si", "C", "C", "C", "C", "C", "C", "C", "Si", "Si", "Si", "Si", "Si", "Si", "Si", "C", "C", "C", "C", "C", "C", "C", "Si", "Si", "Si", "Si", "Si", "Si", "Si", "C", "C", "C", "C", "C", "C", "C", "Si", "Si", "Si", "Si", "Si", "Si", "Y", "Rh", "Rh", "Rh", "Si", "Y", "Y", "Y", "Rh", "Rh", "Rh", "Y", "Y", "Y", "Rh", "Rh", "Rh", "Y", "Y", "Y", "Rh", "Rh", "Rh"], "cartesian_positions_angstrom": [[-5.194, 3.497, -15.676], [-0.457, 4.403, -15.673], [4.093, 5.406, -15.673], [-3.088, 5.324, -15.001], [-0.001, 1.774, -14.742], [1.53, 6.205, -14.771], [2.486, 3.416, -13.328], [-1.38, 6.782, -13.316], [-2.684, 3.133, -13.302], [-5.46, 3.191, -12.601], [3.94, 5.788, -12.607], [-0.052, 4.348, -12.606], [-0.02, 1.775, -12.46], [1.53, 6.22, -12.486], [4.557, 4.54, -10.53], [-4.67, 4.345, -10.529], [-1.425, 4.444, -10.526], [1.416, 4.443, -10.401], [0.061, 7.214, -10.399], [-3.016, 1.669, -10.401], [0.002, 1.778, -10.182], [-3.036, 3.531, -9.938], [-1.539, 6.266, -9.937], [3.037, 3.533, -9.936], [1.538, 6.219, -9.742], [-0.024, 3.564, -9.632], [-1.532, 0.865, -9.633], [-6.133, 3.572, -9.631], [-3.056, 3.546, -7.953], [3.059, 3.542, -7.952], [-1.541, 6.242, -7.952], [1.539, 6.219, -7.853], [-6.137, 3.557, -7.794], [-0.01, 3.567, -7.794], [-1.543, 0.876, -7.796], [-3.076, 5.331, -7.341], [3.063, 5.301, -7.251], [-4.581, 2.669, -7.251], [-0.02, 5.359, -7.251], [1.548, 2.678, -7.226], [-1.552, 2.668, -7.226], [-7.686, 2.654, -7.225], [-4.596, 2.667, -5.351], [-3.076, 5.33, -5.39], [-1.547, 2.67, -5.341], [-0.009, 5.344, -5.351], [0.002, -0.009, -5.339], [1.548, 2.671, -5.34], [3.07, 5.314, -5.351], [-6.147, 3.55, -4.722], [3.087, 3.547, -4.721], [-3.075, 3.565, -4.721], [-1.549, 6.213, -4.721], [-1.543, 0.886, -4.722], [0.0, 3.559, -4.722], [1.539, 6.218, -4.722], [-6.153, 3.553, -2.831], [3.077, 3.553, -2.831], [-3.077, 3.553, -2.831], [-1.538, 6.217, -2.831], [-1.538, 0.888, -2.831], [0.0, 3.553, -2.831], [1.538, 6.217, -2.831], [0.0, 1.776, -2.204], [1.538, 4.441, -2.204], [-4.615, 4.441, -2.204], [4.615, 4.441, -2.204], [-3.077, 1.776, -2.204], [-1.538, 4.441, -2.204], [0.0, 7.105, -2.204], [0.0, 1.776, -0.317], [1.538, 4.441, -0.317], [-4.615, 4.441, -0.317], [4.615, 4.441, -0.317], [-3.077, 1.776, -0.317], [-1.538, 4.441, -0.317], [0.0, 7.105, -0.317], [-4.615, 2.664, 0.307], [-3.077, 5.329, 0.307], [-1.538, 2.664, 0.307], [0.0, 5.329, 0.307], [0.0, 0.0, 0.307], [1.538, 2.664, 0.307], [3.077, 5.329, 0.307], [-4.615, 2.664, 2.2], [-3.077, 5.329, 2.2], [-1.538, 2.664, 2.2], [0.0, 5.329, 2.2], [0.0, 0.0, 2.2], [1.538, 2.664, 2.2], [3.077, 5.329, 2.2], [0.0, 1.776, 2.831], [1.538, 4.441, 2.831], [-4.615, 4.441, 2.831], [4.615, 4.441, 2.831], [-3.077, 1.776, 2.831], [-1.538, 4.441, 2.831], [0.0, 7.105, 2.831], [-0.008, 1.774, 4.725], [1.536, 4.43, 4.718], [-4.607, 4.441, 4.717], [4.609, 4.445, 4.718], [-3.073, 1.781, 4.725], [-1.535, 4.432, 4.725], [-0.0, 7.103, 4.698], [-6.149, 3.55, 5.319], [3.077, 3.55, 5.362], [-3.077, 3.56, 5.374], [-1.54, 6.219, 5.321], [-1.547, 0.881, 5.375], [0.008, 3.546, 5.375], [1.536, 6.211, 5.32], [-6.138, 3.537, 7.182], [1.519, 6.205, 7.183], [-1.537, 6.234, 7.185], [3.076, 3.549, 7.253], [-3.048, 3.546, 7.288], [-0.017, 3.525, 7.289], [-1.552, 0.912, 7.289], [-4.617, 2.639, 7.824], [-0.019, 5.338, 7.828], [-7.672, 2.671, 7.828], [-1.539, 2.661, 7.889], [-3.06, 5.375, 7.879], [1.574, 2.62, 7.878], [3.023, 5.315, 7.88], [-4.777, 2.376, 9.691], [-0.163, 5.612, 9.694], [-7.357, 2.66, 9.694], [1.599, 2.295, 9.748], [-2.789, 5.552, 9.748], [2.733, 5.458, 9.748], [-1.534, 2.66, 10.309], [4.709, 5.184, 11.157], [0.845, 4.14, 11.158], [-4.009, 3.98, 11.162], [3.077, 3.548, 11.403], [1.024, 1.39, 12.453], [-1.722, 5.512, 12.452], [2.242, 6.404, 12.456], [-1.54, 2.658, 13.28], [3.076, 3.546, 13.673], [0.0, 7.099, 13.984], [5.036, 5.396, 14.598], [0.498, 4.314, 14.595], [-3.989, 3.593, 14.597], [-2.058, 5.358, 15.602], [1.062, 1.758, 15.603], [2.534, 6.183, 15.6], [-1.537, 2.653, 16.629], [0.0, 7.099, 16.666], [3.082, 3.547, 16.668], [5.128, 5.341, 17.737], [0.493, 4.424, 17.721], [-4.086, 3.533, 17.727]]}, "structure_relaxed_in_r2scan": {"lattice_angstrom": [[6.153, 5.329, 0.0], [-7.692, 2.664, 0.0], [3.088, 1.758, 34.399]], "species": ["Y", "Y", "Y", "Rh", "Rh", "Rh", "Y", "Y", "Y", "Rh", "Rh", "Rh", "Si", "Si", "Si", "Si", "Si", "Si", "Si", "Si", "Si", "C", "C", "C", "C", "C", "C", "C", "Si", "Si", "Si", "Si", "Si", "Si", "Si", "C", "C", "C", "C", "C", "C", "C", "Si", "Si", "Si", "Si", "Si", "Si", "Si", "C", "C", "C", "C", "C", "C", "C", "Si", "Si", "Si", "Si", "Si", "Si", "Si", "C", "C", "C", "C", "C", "C", "C", "Si", "Si", "Si", "Si", "Si", "Si", "Si", "C", "C", "C", "C", "C", "C", "C", "Si", "Si", "Si", "Si", "Si", "Si", "Si", "C", "C", "C", "C", "C", "C", "C", "Si", "Si", "Si", "Si", "Si", "Si", "Si", "C", "C", "C", "C", "C", "C", "C", "Si", "Si", "Si", "Si", "Si", "Si", "Si", "C", "C", "C", "C", "C", "C", "C", "Si", "Si", "Si", "Si", "Si", "Si", "Y", "Rh", "Rh", "Rh", "Si", "Y", "Y", "Y", "Rh", "Rh", "Rh", "Y", "Y", "Y", "Rh", "Rh", "Rh", "Y", "Y", "Y", "Rh", "Rh", "Rh"], "cartesian_positions_angstrom": [[-5.19, 3.5, -15.627], [-0.446, 4.423, -15.633], [4.101, 5.404, -15.636], [-3.076, 5.323, -14.949], [-0.002, 1.782, -14.733], [1.543, 6.212, -14.781], [2.529, 3.418, -13.266], [-1.391, 6.759, -13.232], [-2.672, 3.132, -13.264], [-5.446, 3.193, -12.628], [3.931, 5.796, -12.617], [-0.02, 4.352, -12.603], [0.015, 1.779, -12.474], [1.536, 6.229, -12.491], [4.557, 4.537, -10.53], [-4.672, 4.347, -10.532], [-1.432, 4.438, -10.526], [1.413, 4.446, -10.404], [0.065, 7.207, -10.408], [-3.025, 1.668, -10.409], [-0.007, 1.773, -10.194], [-3.047, 3.527, -9.928], [-1.536, 6.258, -9.932], [3.034, 3.535, -9.931], [1.536, 6.216, -9.736], [-0.024, 3.55, -9.635], [-1.533, 0.869, -9.634], [-6.146, 3.571, -9.638], [-3.059, 3.54, -7.955], [3.053, 3.54, -7.955], [-1.54, 6.24, -7.954], [1.537, 6.216, -7.857], [-6.144, 3.554, -7.803], [-0.009, 3.561, -7.801], [-1.546, 0.876, -7.802], [-3.079, 5.328, -7.339], [3.062, 5.301, -7.245], [-4.588, 2.666, -7.247], [-0.019, 5.352, -7.246], [1.545, 2.673, -7.222], [-1.554, 2.667, -7.222], [-7.69, 2.651, -7.223], [-4.6, 2.666, -5.353], [-3.078, 5.329, -5.39], [-1.548, 2.668, -5.342], [-0.01, 5.342, -5.352], [-0.0, -0.01, -5.342], [1.546, 2.67, -5.342], [3.069, 5.313, -5.352], [-6.15, 3.55, -4.72], [3.085, 3.546, -4.719], [-3.077, 3.563, -4.72], [-1.548, 6.212, -4.72], [-1.544, 0.885, -4.72], [-0.001, 3.558, -4.72], [1.538, 6.217, -4.72], [-6.153, 3.553, -2.831], [3.077, 3.553, -2.831], [-3.077, 3.553, -2.831], [-1.538, 6.217, -2.831], [-1.538, 0.888, -2.831], [0.0, 3.553, -2.831], [1.538, 6.217, -2.831], [0.0, 1.776, -2.204], [1.538, 4.441, -2.204], [-4.615, 4.441, -2.204], [4.615, 4.441, -2.204], [-3.077, 1.776, -2.204], [-1.538, 4.441, -2.204], [0.0, 7.105, -2.204], [0.0, 1.776, -0.317], [1.538, 4.441, -0.317], [-4.615, 4.441, -0.317], [4.615, 4.441, -0.317], [-3.077, 1.776, -0.317], [-1.538, 4.441, -0.317], [0.0, 7.105, -0.317], [-4.615, 2.664, 0.307], [-3.077, 5.329, 0.307], [-1.538, 2.664, 0.307], [0.0, 5.329, 0.307], [0.0, 0.0, 0.307], [1.538, 2.664, 0.307], [3.077, 5.329, 0.307], [-4.615, 2.664, 2.2], [-3.077, 5.329, 2.2], [-1.538, 2.664, 2.2], [0.0, 5.329, 2.2], [0.0, 0.0, 2.2], [1.538, 2.664, 2.2], [3.077, 5.329, 2.2], [0.0, 1.776, 2.831], [1.538, 4.441, 2.831], [-4.615, 4.441, 2.831], [4.615, 4.441, 2.831], [-3.077, 1.776, 2.831], [-1.538, 4.441, 2.831], [0.0, 7.105, 2.831], [-0.009, 1.776, 4.727], [1.537, 4.431, 4.72], [-4.607, 4.444, 4.72], [4.607, 4.446, 4.72], [-3.072, 1.783, 4.727], [-1.534, 4.433, 4.727], [-0.001, 7.105, 4.701], [-6.15, 3.551, 5.317], [3.076, 3.551, 5.361], [-3.078, 3.562, 5.37], [-1.541, 6.22, 5.316], [-1.547, 0.881, 5.371], [0.01, 3.548, 5.371], [1.535, 6.214, 5.316], [-6.142, 3.54, 7.182], [1.521, 6.211, 7.18], [-1.538, 6.232, 7.181], [3.075, 3.551, 7.258], [-3.046, 3.547, 7.29], [-0.02, 3.525, 7.292], [-1.553, 0.916, 7.291], [-4.623, 2.644, 7.824], [-0.017, 5.343, 7.822], [-7.672, 2.666, 7.824], [-1.54, 2.663, 7.891], [-3.058, 5.377, 7.88], [1.569, 2.618, 7.881], [3.02, 5.321, 7.877], [-4.774, 2.401, 9.692], [-0.139, 5.603, 9.689], [-7.384, 2.633, 9.692], [1.584, 2.322, 9.75], [-2.811, 5.528, 9.748], [2.757, 5.461, 9.744], [-1.544, 2.665, 10.318], [4.699, 5.153, 11.14], [0.871, 4.16, 11.135], [-4.048, 4.007, 11.148], [3.072, 3.552, 11.433], [0.988, 1.395, 12.448], [-1.684, 5.495, 12.435], [2.24, 6.432, 12.436], [-1.526, 2.672, 13.403], [3.083, 3.542, 13.692], [0.008, 7.103, 13.983], [5.034, 5.366, 14.58], [0.528, 4.335, 14.602], [-4.002, 3.605, 14.59], [-2.049, 5.348, 15.645], [1.068, 1.761, 15.62], [2.549, 6.189, 15.634], [-1.522, 2.652, 16.619], [0.002, 7.093, 16.689], [3.086, 3.548, 16.686], [5.14, 5.326, 17.7], [0.509, 4.421, 17.707], [-4.08, 3.528, 17.681]]}}], "notes_on_the_results": {"notes": ["the search could add or remove atoms at the chemical potentials given, as if from a reservoir, and the interface energy includes what that gained; had the two crystals been their only source, with pure elements left over, the same cells would give 1.67 J/m², or less if those elements reacted in turn"]}, "run_times": ["structure search with the learned potential PET-MAD, 3 runs (155 to 188 atoms): 412 to 655 s each on 16 vCPUs (AMD EPYC, Intel Xeon).", "r²SCAN relaxation in our DFT code (155 atoms): 81 s on 16 vCPUs (Intel Xeon).", "r²SCAN single point in our DFT code (155 atoms): 388 s on 16 vCPUs (Intel Xeon)."]}